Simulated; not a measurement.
{"formula": "Y2IrO6", "space_group": "P4_2/mnm", "property": "infrared spectrum", "method": {"name": "r²SCAN, from the harmonic vibrations at Γ and the Born charges, with those charges from Berry phases, and with the electronic permittivity in HSE06", "program": "dft", "known_error": "In our tests of r²SCAN on 200 measured infrared and Raman lines of 41 crystals, half of the frequencies were within 1.6% and nine in ten within 7%, soft ones worst, but no intensity was compared with a measurement; none of those tests was on a magnet."}, "notes": ["In our tests HSE06's electronic permittivity was 5% below the measured one in MnO, and 7 to 25% below PBEsol+U's in four oxides.", "By symmetry, the optical modes are 4A1g + 2B1g + 4B2g + 6Eg, seen in Raman spectra alone; 4A2u + 8Eu, seen in infrared spectra alone; and A1u + 2A2g + 5B1u + B2u, seen in neither.", "Only a few kinds of bond are examined in naming a mode's motion, so it may also stretch others.", "The magnetic order has less symmetry than the atoms, and the modes are averaged over its domains, so any splitting that it causes is left out.", "The lines are at their harmonic, transverse frequencies. Stability away from Γ wasn't calculated. Intensities are areas, averaged over directions and for a mole of the formula as it's written. A relative one has the largest as 100, and is null where symmetry forbids the line. Brackets give the direction of the field that is absorbed. Only the main shares of the kinetic energy are given.", "The values leave out spin–orbit coupling.", "The remaining notes are on the crystal's structure and ground state.", "With spin–orbit coupling a gap in r²SCAN is usually too narrow, so it needn't be nearer the real one than the gap without.", "The magnetic orders were compared without spin–orbit coupling, which is strong on Ir, and can change which is lowest.", "r²SCAN can choose the wrong magnetic order, or give one to a crystal that really has none."], "caution": "The crystal's structure or ground state is in some doubt; see the notes after the results.", "values": {"infrared_active_lines": 12, "strongest_line_cm-1": 543, "its_intensity_km_per_mol": 4409, "total_intensity_km_per_mol": 12536, "highest_polar_longitudinal_frequency_cm-1": 747, "lines": [{"frequency_cm-1": 63, "symmetry": "Eg", "relative_intensity": null, "raman_active": true, "kinetic_energy": "Y 83%, O 17%"}, {"frequency_cm-1": 86, "symmetry": "B1g", "relative_intensity": null, "raman_active": true, "kinetic_energy": "O 100%", "motion": "turns IrO₆ groups"}, {"frequency_cm-1": 92, "symmetry": "Eu (⊥ c)", "relative_intensity": 0, "raman_active": false, "kinetic_energy": "Ir 61%, Y 23%, O 16%", "motion": "shifts IrO₆ groups"}, {"frequency_cm-1": 126, "symmetry": "B1u", "relative_intensity": null, "raman_active": false, "kinetic_energy": "Y 63%, Ir 30%"}, {"frequency_cm-1": 130, "symmetry": "A2g", "relative_intensity": null, "raman_active": false, "kinetic_energy": "O 100%", "motion": "turns IrO₆ groups"}, {"frequency_cm-1": 135, "symmetry": "Eu (⊥ c)", "relative_intensity": 17, "raman_active": false, "kinetic_energy": "Y 62%, O 24%"}, {"frequency_cm-1": 171, "symmetry": "Eg", "relative_intensity": null, "raman_active": true, "kinetic_energy": "Y 77%, O 23%"}, {"frequency_cm-1": 191, "symmetry": "B1u", "relative_intensity": null, "raman_active": false, "kinetic_energy": "Ir 56%, Y 29%, O 15%", "motion": "shifts IrO₆ groups"}, {"frequency_cm-1": 219, "symmetry": "Eg", "relative_intensity": null, "raman_active": true, "kinetic_energy": "O 70%, Y 30%", "motion": "turns IrO₆ groups"}, {"frequency_cm-1": 221, "symmetry": "A1g", "relative_intensity": null, "raman_active": true, "kinetic_energy": "Y 98%"}, {"frequency_cm-1": 226, "symmetry": "Eu (⊥ c)", "relative_intensity": 9, "raman_active": false, "kinetic_energy": "Y 66%, Ir 19%, O 15%"}, {"frequency_cm-1": 227, "symmetry": "A2u (∥ c)", "relative_intensity": 18, "raman_active": false, "kinetic_energy": "Y 62%, Ir 27%"}, {"frequency_cm-1": 246, "symmetry": "B2g", "relative_intensity": null, "raman_active": true, "kinetic_energy": "Y 91%"}, {"frequency_cm-1": 260, "symmetry": "A1u", "relative_intensity": null, "raman_active": false, "kinetic_energy": "O 100%", "motion": "bends IrO₆ groups"}, {"frequency_cm-1": 299, "symmetry": "B2u", "relative_intensity": null, "raman_active": false, "kinetic_energy": "O 100%", "motion": "bends IrO₆ groups"}, {"frequency_cm-1": 315, "symmetry": "Eu (⊥ c)", "relative_intensity": 17, "raman_active": false, "kinetic_energy": "O 76%, Ir 23%", "motion": "bends IrO₆ groups"}, {"frequency_cm-1": 329, "symmetry": "Eu (⊥ c)", "relative_intensity": 5, "raman_active": false, "kinetic_energy": "O 67%, Ir 27%", "motion": "bends IrO₆ groups"}, {"frequency_cm-1": 354, "symmetry": "B1g", "relative_intensity": null, "raman_active": true, "kinetic_energy": "O 100%", "motion": "bends IrO₆ groups"}, {"frequency_cm-1": 360, "symmetry": "Eg", "relative_intensity": null, "raman_active": true, "kinetic_energy": "O 92%", "motion": "turns IrO₆ groups"}, {"frequency_cm-1": 369, "symmetry": "A2g", "relative_intensity": null, "raman_active": false, "kinetic_energy": "O 100%", "motion": "bends IrO₆ groups"}, {"frequency_cm-1": 375, "symmetry": "A2u (∥ c)", "relative_intensity": 43, "raman_active": false, "kinetic_energy": "O 74%, Ir 26%", "motion": "bends IrO₆ groups"}, {"frequency_cm-1": 388, "symmetry": "Eg", "relative_intensity": null, "raman_active": true, "kinetic_energy": "O 99%", "motion": "bends IrO₆ groups"}, {"frequency_cm-1": 388, "symmetry": "B1u", "relative_intensity": null, "raman_active": false, "kinetic_energy": "O 93%", "motion": "bends IrO₆ groups"}, {"frequency_cm-1": 411, "symmetry": "Eu (⊥ c)", "relative_intensity": 15, "raman_active": false, "kinetic_energy": "O 97%", "motion": "bends IrO₆ groups"}, {"frequency_cm-1": 465, "symmetry": "A2u (∥ c)", "relative_intensity": 20, "raman_active": false, "kinetic_energy": "O 96%", "motion": "bends IrO₆ groups"}, {"frequency_cm-1": 472, "symmetry": "A1g", "relative_intensity": null, "raman_active": true, "kinetic_energy": "O 99%", "motion": "bends IrO₆ groups"}, {"frequency_cm-1": 503, "symmetry": "B1u", "relative_intensity": null, "raman_active": false, "kinetic_energy": "O 94%", "motion": "bends IrO₆ groups"}, {"frequency_cm-1": 530, "symmetry": "Eu (⊥ c)", "relative_intensity": 25, "raman_active": false, "kinetic_energy": "O 91%", "motion": "stretches Ir–O antisymmetrically"}, {"frequency_cm-1": 540, "symmetry": "B2g", "relative_intensity": null, "raman_active": true, "kinetic_energy": "O 96%", "motion": "bends IrO₆ groups"}, {"frequency_cm-1": 543, "symmetry": "Eu (⊥ c)", "relative_intensity": 100, "raman_active": false, "kinetic_energy": "O 94%", "motion": "stretches Ir–O antisymmetrically"}, {"frequency_cm-1": 556, "symmetry": "Eg", "relative_intensity": null, "raman_active": true, "kinetic_energy": "O 99%", "motion": "stretches Ir–O antisymmetrically"}, {"frequency_cm-1": 581, "symmetry": "A1g", "relative_intensity": null, "raman_active": true, "kinetic_energy": "O 99%", "motion": "stretches Ir–O antisymmetrically"}, {"frequency_cm-1": 592, "symmetry": "B2g", "relative_intensity": null, "raman_active": true, "kinetic_energy": "O 95%", "motion": "stretches Ir–O antisymmetrically"}, {"frequency_cm-1": 652, "symmetry": "A2u (∥ c)", "relative_intensity": 13, "raman_active": false, "kinetic_energy": "O 98%", "motion": "stretches Ir–O antisymmetrically"}, {"frequency_cm-1": 726, "symmetry": "B1u", "relative_intensity": null, "raman_active": false, "kinetic_energy": "O 91%", "motion": "stretches Ir–O antisymmetrically"}, {"frequency_cm-1": 760, "symmetry": "A1g", "relative_intensity": null, "raman_active": true, "kinetic_energy": "O 100%", "motion": "stretches Ir–O symmetrically"}, {"frequency_cm-1": 765, "symmetry": "B2g", "relative_intensity": null, "raman_active": true, "kinetic_energy": "O 99%", "motion": "stretches Ir–O symmetrically"}]}, "structure": {"cell": {"a": 4.944, "c": 9.927}, "sites": [["Y", "4e", 0, 0, 0.3318], ["Ir", "2a", 0, 0, 0], ["O", "4f", 0.2755, 0.2755, 0], ["O", "8j", 0.3155, 0.3155, 0.3552]], "relaxed_in": "r²SCAN", "starting_structure": "a calculated one from the Alexandria database"}, "ground_state": {"method": "r²SCAN", "program": "dft", "energy_above_hull_meV_per_atom": 74, "magnetic_order": "antiferromagnetic"}, "notes_on_the_results": {"notes": ["The Born charges, as means over directions and each element's atoms, are 4.69 for Y, 6.77 for Ir and −2.69 for O. A line's dipole needn't follow from the mean Born charges, since their principal values run from −4.96 to −1.15 for O.", "The remaining notes are on the crystal's structure and ground state.", "Another structure of this formula, one from Alexandria in space group P2_1/c, lies 36 meV per atom below the crystal.", "The ground state's band edges weren't searched for again with spin–orbit coupling, so its gap with that may be too wide.", "Without a U, the gap in r²SCAN of a compound with moments on an open d shell can be several times too narrow."]}, "run_times": {"this_property": ["r²SCAN finite-difference Γ-point phonons with their ground state (36 atoms, 90 k-points, spin-polarised): 24 min on 16 vCPUs (Intel Xeon).", "r²SCAN single point with Berry-phase polarisation, 25 runs (36 atoms, 144 k-points, spin-polarised): 51 s to 4.3 min each on 16 vCPUs, summing to 56 min.", "HSE06 single point (36 atoms, 24 k-points, spin-polarised): 2.4 min on 16 vCPUs (Intel Xeon).", "HSE06 DFPT permittivity and Born charges with their ground state (36 atoms, 24 k-points, further k-points of its own for the field's response, spin-polarised): 24 min on 32 vCPUs (Intel Xeon).", "Together these used 35 vCPU-hours."]}}